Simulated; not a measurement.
{"formula": "Sr3Mn4Ge4", "space_group": "I-43m", "property": "magnetocrystalline anisotropy and orbital moments", "method": {"name": "r²SCAN with spin–orbit coupling, in the projected form, by second variation, summed by tetrahedra, without the spins' canting", "program": "dft", "known_error": "On 20 ferromagnetic metals in our tests, given their measured structures and orders, it had the measured easy direction for 16 and the anisotropy constant within a factor of two for 10, but another order can reverse its sign. r²SCAN has no unique form for spins that can tilt. On 60 random magnets with small cells, in the DFT code but with smearing, older PAW data and coarser k-meshes, the spin–orbit part in its multicollinear form, which we trust less, differed from the projected form's by a median of 21%, and had the other sign for 6."}, "notes": ["These values belong to the calculated collinear order, which may well not be the real one, and another order would have others.", "The anisotropy is for 0 K, and includes the dipolar energy. We haven't tested the orbital moments against measurements.", "The remaining notes are on the crystal's structure and ground state.", "r²SCAN can give a metal moments that are too large, or that the real one lacks, and can choose the wrong order.", "r²SCAN's large moments on Mn made several metals' volumes over 5% too large in our tests."], "caution": "The crystal's structure or ground state is in some doubt; see the notes after the results.", "structure": {"cell": {"a": 7.926}, "sites": [["Sr", "6b", 0, 0.5, 0.5], ["Mn", "8c", 0.1282, 0.1282, 0.1282], ["Ge", "8c", 0.3119, 0.3119, 0.3119]], "relaxed_in": "r²SCAN", "starting_structure": "a calculated one from the Alexandria database"}, "values": {"anisotropy_constant_MJ_per_m3": -0.6, "anisotropy_energy_meV_per_magnetic_atom": -0.23, "easy_plane_at_right_angles_to": "b", "direction_is_clear_of_the_k_point_error": true, "orbital_moments_μB": {"spins along b": {"Mn": 0.009, "Ge": 0.002}, "spins along a": {"Mn": 0.012, "Ge": 0.002}}}, "ground_state": {"method": "r²SCAN", "program": "dft", "energy_above_hull_meV_per_atom": 80, "magnetic_order": "antiferromagnetic"}, "notes_on_the_results": {"notes": ["In the calculated order, spins are opposed in 2/3 of the Mn–Mn pairs at 2.87 Å. The real crystal's pattern can be another.", "Spin–orbit coupling is added to the collinear state by second variation. In r²SCAN the spin moments within atomic spheres are Mn ±3.72, Ge ±0.09 μB.", "The spins lie in the plane at right angles to b. Along b they cost 0.232 meV per magnetic atom more, so K = −0.60 MJ/m³, to within about 0.01 from the k-points and how they are summed. The order has less symmetry than the crystal, and these directions are for one of its domains.", "In meV per magnetic atom, the energy along a less that along b is made of −0.162 from spin–orbit coupling in second variation with smearing, +0.000 from removing the smearing and −0.070 from the dipolar fields between the atoms (without a sample's shape). Half the change in each element's spin–orbit energy is Sr −0.003, Mn −0.028, Ge −0.130. That splits what two elements cause together equally between them, and would add up to the first part if second order were exact.", "Orbital moments are means over a site's atoms, projected on orthogonalised (Löwdin) atomic orbitals, in second variation, and positive where parallel to the atom's spin.", "The dipolar part is summed over the spin density of the run without spin–orbit coupling. It leaves out each atom's field on itself, taking an atom to be all the points that lie nearest to it. With touching spheres as the atoms, it would be −0.071 meV per magnetic atom, in place of −0.070.", "In its projected form, r²SCAN sees the spin density only along the direction that is being tested, so a tilt of the spins away from that direction has no exchange field. Symmetry lets the spins cant when they lie along some of these directions. The projected form leaves out the energy of that canting, which can exceed the whole anisotropy, and reverse its sign.", "The finest k-mesh has 1,000 points. The directions' energies are summed on it by tetrahedra, which have no smearing but converge more slowly with the k-mesh. The density, the spin and orbital moments and the elements' shares have a Gaussian smearing of 0.1 eV. The PAW data and the cutoff, of 528 eV, are the defaults of the DFT code.", "The remaining notes are on the crystal's structure and ground state.", "In its magnetic order, a distortion strains the crystal by up to 0.8%, which is averaged out in the structure that is given."]}, "run_times": {"this_property": ["r²SCAN single point (22 atoms, 5×5×5 k-mesh, spin-polarised): 24 s on 8 vCPUs (Intel Xeon).", "NumPy and SciPy, dipolar sum over the spin density: 8 s on 8 vCPUs (Intel Xeon).", "r²SCAN single point with force-theorem magnetic anisotropy, continued from the converged state (22 atoms, 5×5×5 k-mesh, 10×10×10 k-mesh for the non-self-consistent bands, spin-polarised): 9.4 min on 8 vCPUs (Intel Xeon).", "Together these used 80 vCPU-minutes."]}}